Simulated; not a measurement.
{"formula": "TiNb2Zn6", "space_group": "P6/mmm", "property": "plasma frequency and Fermi velocity", "method": {"name": "r²SCAN", "program": "The DFT code and BoltzTraP2 26.3.1", "known_error": "In our tests on 28 metals, its plasma frequencies missed the measured ones by 13% in the median and were mostly too high, most of all in the magnets Fe and FeSn, at 1.7 and 2.6 times the measured."}, "notes": ["BoltzTraP2 interpolated the bands from 144 irreducible k-points. The sums over the Fermi surface are at 300 K, without spin–orbit coupling. The plasma frequency is Drude's, unscreened. All electrons are taken to have one mean free path λ, which isn't calculated. Correlations that make electrons heavier are left out.", "These are the figures of the magnetic order that is given, and can change much with that order."], "caution": "The crystal's structure or ground state is in some doubt; see the notes after the results.", "structure": {"cell": {"a": 7.299, "c": 2.951}, "sites": [["Ti", "1a", 0, 0, 0], ["Nb", "2c", "1/3", "2/3", 0], ["Zn", "6k", 0.3322, 0, 0.5]], "relaxed_in": "r²SCAN", "starting_structure": "a calculated one from the Alexandria database"}, "values": {"plasma_frequency_eV": 3.02, "rms_fermi_velocity_1e5_m_per_s": 3.58, "resistivity_times_mean_free_path_1e-16_ohm_m2": 20.1, "lowest_plasma_frequency_eV": 2.24, "highest_plasma_frequency_eV": 4.17, "resistivity_times_mean_free_path_along_best_axis_1e-16_ohm_m2": 11.4, "resistivity_times_mean_free_path_along_worst_axis_1e-16_ohm_m2": 32.5, "spin_polarisation_of_current_percent": -4}, "ground_state": {"method": "r²SCAN", "program": "dft", "energy_above_hull_meV_per_atom": 115, "magnetic_order": "ferromagnetic", "kind_of_order_is_decided_in_this_method": false}, "notes_on_the_results": {"notes": ["The plasma frequency is 2.24 eV in the ab plane and 4.17 along c, with a root mean square of 3.02.", "The resistivity times λ is 32.5 × 10⁻¹⁶ Ω m² in the ab plane and 11.4 along c, with a harmonic mean of 20.1.", "The mean plasma frequency is 2.10 eV for the majority spin and 2.18 eV for the minority spin, which add in squares. In these sums the two spins have 0.19 and 0.22 states per eV and atom, with root-mean-square velocities of 3.62 and 3.54 × 10⁵ m/s. With one relaxation time, the current's spin polarisation is 4%, in favour of the minority spin.", "The remaining notes are on the crystal's structure and ground state.", "The magnetic order is undecided, since the lowest states are too close to rank with confidence. DFT often gives a metal weak moments that the real one lacks, so this one's may not be real."]}, "run_times": {"this_property": ["r²SCAN single point with band energies, 3 runs (9 atoms, 833 k-points, spin-polarised): from 10 s (bands at 72 k-points) to 27 s (bands at 144 k-points) on 16 vCPUs, summing to 52 s.", "BoltzTraP2, band interpolation and Boltzmann transport, 2 runs (9 atoms, 14 bands): 6 s (72 irreducible k-points) and 6 s (144 irreducible k-points) on 4 vCPUs (AMD EPYC).", "Together these used 15 vCPU-minutes."]}}